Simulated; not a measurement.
{"reaction": "[Fe(C₃H₄N₂)₂(H₂O)₄]³⁺ + C₃H₄N₂ ⇌ [Fe(C₃H₄N₂)₃(H₂O)₃]³⁺ + H₂O", "what": "Binding of C₃H₄N₂, to give Fe(III) with 3 × imidazole, at a net charge of +3", "ligand": {"name": "imidazole", "as_a_neutral_molecule": "C₃H₄N₂", "SMILES_without_its_movable_protons,_and_with_its_donors_numbered": "c1c[n-:1]c[n:2]1"}, "about": "An equilibrium in water at 25 °C and infinite dilution, of the sort that decides what wet etches, cleans and polishes dissolve and keep in solution. A complex here has one central atom, and is given in its lowest form found, with whatever number of bound waters that has. Ions and ligands are crossed to fill series, so many of these species would really precipitate, polymerise or react further, or form too slowly to be seen, and none of that is considered.", "series": ["Binding of C₃H₄N₂, to give M(III) with 3 × imidazole, at a net charge of +3", "Binding of L, with a charge of 0, to give Fe(III) with 3 × L, at a net charge of +3", "Binding of C₃H₄N₂, to give Fe(III) with n × imidazole, at a net charge of +3"], "method": {"solvent": "There are two models of the water, both inside a continuum. The fuller one gives each solute 12 explicit outer waters, beyond any that are bound to its centre. The other has no outer waters. The continuum has no hydrogen bonds, and hydrates small or highly charged ions too weakly, so without outer waters a reaction that neutralises charge is often too favourable by many powers of ten.", "structures": "The learned potential OrbMol-v2, with a cheap continuum and corrections from DFT, searched the number of bound waters, the donors, the protons' places, the shape and the conformation. The lowest forms were then relaxed in B3LYP-D4 by PySCF, in C-PCM water with SMD's radii, with def2-SVP on H to F, def2-TZVP on heavier atoms (less the main groups' f functions), and diffuse functions on N, chalcogens and halogens. They were ranked by their free energy in ωB97M-V, the main method, less 8 kJ/mol for each bound water, which is our estimate of its gain from outer waters. The lowest was given outer waters, as were any close second and any likely form with one or two more bound waters, which may last only among outer ones. The lowest of those was then taken, by that method and the potential's vibrations, or by DFT's own where those were in doubt. It's used in every method. The model with no outer waters uses the form from which that cluster was begun, which needn't be its own lowest. Except under its clusters, a species is described below as it is with no outer waters.", "outer_waters": "The learned potential searched about 250 arrangements of the outer waters on that form, and B3LYP-D4 relaxed the whole of the likeliest cluster in which the solute keeps its protons and ligands. Its vibrations are from one-sided differences of DFT's forces, less the potential's estimate of their anharmonic error. A solute X has the chemical potential of X(H₂O)₁₂, less that of (H₂O)₁₂ at a twelfth of the liquid's concentration. One minimum so stands for the liquid's many arrangements. Bound waters may come off as it relaxes, which leaves more than 12 outer ones, and those further ones are subtracted at water's own chemical potential. The solute's conformation isn't searched again among the waters, so it may keep an inner hydrogen bond that they would really open. A free ligand, or an ion with only water's ligands, usually has the mean of two or three independent searches. Any CCSD(T) value with outer waters is ωB97M-V's, plus what CCSD(T) changes in the reaction without them, in which each proton is for this counted as H₃O⁺ less H₂O. There is none if a species has another form among the waters.", "free_energies": "All methods share the terms for nuclear motion: a rigid rotor with B3LYP-D4's unscaled harmonic vibrations, from differences of its forces, with Grimme's free-rotor entropy for modes under about 100 cm⁻¹. Small imaginary wavenumbers, which waters' nearly free turns often give, count as real. The terms include the spin's multiplicity and the symmetry number, which for a complex and its clusters is that of its donors on the nearest ideal polyhedron, halved if it's chiral and its ligand isn't. A linear complex has the whole molecule's, if that is larger. Other forms, conformers and orbital degeneracy aren't counted. Solutes are at 1 mol/L, and water is the pure liquid.", "stand_ins": "So it searched again, with a closed-shell element standing in for the centre, for the forms of [Fe(C₃H₄N₂)₂(H₂O)₄]³⁺, and for the forms of [Fe(C₃H₄N₂)₃(H₂O)₃]³⁺. DFT relaxed both results with the real element, and the second was taken if it was clearly lower or a new form.", "energies": "Final energies are single points by PySCF, in the def2-TZVPD basis with density fitting, in SMD's continuum of water at 25 °C, with SMD18's radii for Br and I and at least 2 Å for each metal. Elements past Kr have def2's scalar-relativistic core potentials, and there is no other relativity, no spin–orbit coupling and no counterpoise correction. The second continuum is C-PCM, with 1.2 times the van der Waals radii (1.32 Å for H, and at least 2.4 Å for metals) and no surface tensions. The values in a vacuum are on the same structures. There most ions with two or more negative charges don't bind their last electrons, which only the basis holds in. Open shells are unrestricted. Several fillings of the centre's open shell were tried where its levels lie close.", "water": "With outer waters, a water molecule's chemical potential is the step from (H₂O)₁₂ to (H₂O)₁₃, by the means of about 16 searches of each. Without them, it's that of one molecule in the continuum, at 55.34 mol/L.", "properties": "Charges, spins and Wiberg's bond orders are of ωB97M-V's orbitals in SMD, in intrinsic atomic orbitals that are built on the free atoms' Hartree–Fock orbitals. The frontier levels are that calculation's too, where the lowest empty one is often a diffuse state, and the dipole is about the centre of mass.", "tests": "Of 464 species that were searched again with twice the starts, 13 came out over 14 kJ/mol lower with outer waters, which is 2.5 powers of ten in a constant, and 13 as much higher. The largest fall was 25 kJ/mol. Of 925 searches of outer waters on ions that had several, 1 ended over 25 kJ/mol above their middle one, or the lower of two. Such a stray is left out, but wouldn't be noticed in a complex with a ligand, which nearly always has only one. In 189 reactions with no outer waters, ωB97M-V/def2-QZVPPD was 2.9 kJ/mol from the main method on average (4.2% of their free energies' mean size). In 189 reactions with no outer waters, ωB97M-V by Psi4 was 0.9 kJ/mol from the main method on average (1.3% of their free energies' mean size).", "runs": "The runs below include those on rival forms, whose warnings needn't apply to the forms that are used."}, "results": [{"model": "with 12 outer waters", "equation": "[Fe(C₃H₄N₂)₂(H₂O)₄]³⁺ + C₃H₄N₂ ⇌ [Fe(C₃H₄N₂)₃(H₂O)₃]³⁺ + H₂O", "known_error": "Against 553 binding constants that were measured, or follow from measured constants, ωB97M-V's values with 12 outer waters were 2.5 powers of ten off on average (50% of their mean size), with a mean error of +1.8. The other methods' average misses were: PBE0-D3(BJ) 3.3, r²SCAN-D4 2.9, CCSD(T) 2.5 (on 131). Between like-charged cases that differ only in the ion or the ligand, the 2741 changes were off by 67% of their measured mean size, and 92% of the 1754 of a power of ten or more had the right sign. Within one oxidation state, the 2708 changes were off by 67% of their measured mean size, and 92% of the 1736 of a power of ten or more had the right sign. The check of ωB97M-V, whose marks were 2 powers of ten, 50% and 85%, was missed. For the 270 with a ligand that we class, like this one, as binding by one donor, the mean error was +0.3, with a standard deviation of 1.9. For the 19 with this ion, the mean error was +2.4, with a standard deviation of 4.2. For the 24 with this ligand, the mean error was +1.0, with a standard deviation of 1.2. Too few have this case's charges to give an error for those.", "scatter": "Independent searches of one solute's outer waters scatter by about 6 kJ/mol, which here is a standard deviation of about 1.5 in the value.", "log₁₀ K of binding": {"ωB97M-V": 1.4, "PBE0-D3(BJ)": 1.1, "r²SCAN-D4": 0.9}, "agreement": "The 3 methods agree in sign, and span 0.5, or 36% of ωB97M-V's value. They share the structures and the model of the water, whose errors aren't in that spread."}, {"model": "with no outer waters", "equation": "[Fe(C₃H₄N₂)₂(H₂O)₄]³⁺ + C₃H₄N₂ ⇌ [Fe(C₃H₄N₂)₃(H₂O)₃]³⁺ + H₂O", "known_error": "Against 553 binding constants that were measured, or follow from measured constants, ωB97M-V's values with no outer waters were 9.3 powers of ten off on average (185% of their mean size), with a mean error of +9.3. The other methods' average misses were: PBE0-D3(BJ) 10.0, r²SCAN-D4 10.1, LC-ωPBE-D3(BJ) 10.4, CCSD(T) 9.1 (on 188). Between like-charged cases that differ only in the ion or the ligand, the 2741 changes were off by 121% of their measured mean size, and 93% of the 1754 of a power of ten or more had the right sign. Within one oxidation state, the 2708 changes were off by 120% of their measured mean size, and 93% of the 1736 of a power of ten or more had the right sign. The check of ωB97M-V, whose marks were 2 powers of ten, 50% and 85%, was missed. For the 270 with a ligand that we class, like this one, as binding by one donor, the mean error was +6.9, with a standard deviation of 5.1. For the 19 with this ion, the mean error was +18.2, with a standard deviation of 9.7. For the 24 with this ligand, the mean error was +1.2, with a standard deviation of 1.1. Too few have this case's charges to give an error for those.", "log₁₀ K of binding": {"ωB97M-V": 5.3, "PBE0-D3(BJ)": 5.7, "r²SCAN-D4": 5.0, "LC-ωPBE-D3(BJ)": 6.7}, "agreement": "The 4 methods agree in sign, and span 1.7, or 32% of ωB97M-V's value. They share the structures and the model of the water, whose errors aren't in that spread.", "in_another_continuum": {"ωB97M-V in C-PCM": 7.6}}], "free_energy's_parts_kJ_per_mol": {"ωB97M-V energy in a vacuum": -188.7, "ωB97M-V SMD solvation": 134.3, "B3LYP-D4 nuclear motion, with spin and symmetry": 23.9, "total with no outer waters": -30.5, "ωB97M-V change to the model with outer waters": 22.5, "total with 12 outer waters": -8.0}, "species": [{"species": "[Fe(C₃H₄N₂)₂(H₂O)₄]³⁺", "spin": "sextet", "spins_tried": ["sextet"], "ωB97M-V_⟨S²⟩": 8.754, "coordination_number": 6, "shape": "octahedral", "opposite_each_other": ["H₂O and H₂O", "H₂O and ring N of C₃H₄N₂", "H₂O and ring N of C₃H₄N₂"], "bonds_to_the_centre": [{"donor": "ring N of C₃H₄N₂", "B3LYP-D4_lengths_Å": [2.038, 2.039], "ωB97M-V_bond_orders": [0.34, 0.34]}, {"donor": "H₂O", "B3LYP-D4_lengths_Å": [2.065, 2.067, 2.096, 2.105], "ωB97M-V_bond_orders": [0.24, 0.24, 0.21, 0.2]}], "ωB97M-V_charges_e": {"Fe": 1.96, "C₃H₄N₂, on average": 0.24, "H₂O, on average": 0.14}, "ωB97M-V_spin_on_the_centre": 4.38, "the_ligands'_movable_protons_are_on": {"ring N": 2}, "most_positive_proton": {"on": "O", "ωB97M-V_charge_e": 0.455, "B3LYP-D4_bond_length_Å": 0.973}, "ωB97M-V_levels_eV": {"highest filled": -9.631, "lowest empty": -2.324}, "ωB97M-V_dipole_D": 11.46, "ωB97M-V_SMD_solvation_energy_kJ_per_mol": -1620.9, "B3LYP-D4_zero_point_energy_kJ_per_mol": 645.8, "symmetry_number": 2, "searched": {"relaxations by the learned potential": 880, "constitutions ranked by DFT": 31, "forms that DFT began to relax": 17}, "its_clusters_with_outer_waters": [{"hydrogen_bonds_given_to_the_outer_waters": 9, "hydrogen_bonds_taken_from_them": 1, "ωB97M-V_charge_on_them_e": 0.77, "B3LYP-D4_bonds_to_the_centre_Å": {"ring N of C₃H₄N₂": [2.084, 2.084], "H₂O": [2.015, 2.043, 2.056, 2.083]}, "ωB97M-V_chemical_potential_less_that_with_no_outer_waters_kJ_per_mol": -78.2}]}, {"species": "C₃H₄N₂", "spin": "singlet", "the_ligands'_movable_protons_are_on": {"ring N": 1}, "most_positive_proton": {"on": "N", "ωB97M-V_charge_e": 0.364, "B3LYP-D4_bond_length_Å": 1.018}, "ωB97M-V_most_negative_donor's_charge_e": -0.49, "ωB97M-V_levels_eV": {"highest filled": -8.855, "lowest empty": 1.302}, "ωB97M-V_dipole_D": 5.42, "ωB97M-V_SMD_solvation_energy_kJ_per_mol": -39.2, "B3LYP-D4_zero_point_energy_kJ_per_mol": 186.9, "symmetry_number": 1, "searched": {"relaxations by the learned potential": 132, "constitutions ranked by DFT": 1, "forms that DFT began to relax": 1}, "its_clusters_with_outer_waters": [{"hydrogen_bonds_given_to_the_outer_waters": 1, "hydrogen_bonds_taken_from_them": 1, "ωB97M-V_charge_on_them_e": -0.06, "ωB97M-V_chemical_potential_less_that_with_no_outer_waters_kJ_per_mol": 12.3}, {"hydrogen_bonds_given_to_the_outer_waters": 1, "hydrogen_bonds_taken_from_them": 2, "ωB97M-V_charge_on_them_e": -0.07, "ωB97M-V_chemical_potential_less_that_with_no_outer_waters_kJ_per_mol": 14.3}, {"hydrogen_bonds_given_to_the_outer_waters": 1, "hydrogen_bonds_taken_from_them": 2, "ωB97M-V_charge_on_them_e": -0.08, "ωB97M-V_chemical_potential_less_that_with_no_outer_waters_kJ_per_mol": 11.4}]}, {"species": "[Fe(C₃H₄N₂)₃(H₂O)₃]³⁺", "spin": "sextet", "spins_tried": ["sextet", "doublet"], "ωB97M-V_⟨S²⟩": 8.754, "coordination_number": 6, "shape": "octahedral", "opposite_each_other": ["H₂O and ring N of C₃H₄N₂", "H₂O and ring N of C₃H₄N₂", "H₂O and ring N of C₃H₄N₂"], "bonds_to_the_centre": [{"donor": "ring N of C₃H₄N₂", "B3LYP-D4_lengths_Å": [2.051, 2.052, 2.052], "ωB97M-V_bond_orders": [0.33, 0.33, 0.33]}, {"donor": "H₂O", "B3LYP-D4_lengths_Å": [2.112, 2.113, 2.114], "ωB97M-V_bond_orders": [0.2, 0.2, 0.2]}], "ωB97M-V_charges_e": {"Fe": 1.93, "C₃H₄N₂, on average": 0.22, "H₂O, on average": 0.13}, "ωB97M-V_spin_on_the_centre": 4.36, "the_ligands'_movable_protons_are_on": {"ring N": 3}, "most_positive_proton": {"on": "O", "ωB97M-V_charge_e": 0.447, "B3LYP-D4_bond_length_Å": 0.972}, "ωB97M-V_levels_eV": {"highest filled": -9.6, "lowest empty": -2.065}, "ωB97M-V_dipole_D": 11.46, "ωB97M-V_SMD_solvation_energy_kJ_per_mol": -1495.0, "B3LYP-D4_zero_point_energy_kJ_per_mol": 774.5, "symmetry_number": 3, "searched": {"relaxations by the learned potential": 792, "constitutions ranked by DFT": 15, "forms that DFT began to relax": 26}, "other_forms": [{"form": "[Fe(C₃H₄N₂)₃(H₂O)₃]³⁺", "spin": "doublet", "shape": "octahedral", "donors": {"ring N of C₃H₄N₂": 3, "H₂O": 3}, "the_ligands'_movable_protons_are_on": {"ring N": 3}, "free_energy_above_it_with_no_outer_waters_kJ_per_mol": {"ωB97M-V": 43.2, "PBE0-D3(BJ)": 78.7, "r²SCAN-D4": 39.1, "LC-ωPBE-D3(BJ)": 31.9}}, {"form": "[Fe(C₃H₄N₂)₃(H₂O)₃]³⁺", "spin": "doublet", "shape": "octahedral", "donors": {"ring N of C₃H₄N₂": 3, "H₂O": 3}, "the_ligands'_movable_protons_are_on": {"ring N": 3}, "free_energy_above_it_with_no_outer_waters_kJ_per_mol": {"ωB97M-V": 45.6, "PBE0-D3(BJ)": 80.8, "r²SCAN-D4": 40.5, "LC-ωPBE-D3(BJ)": 34.0}}], "B3LYP-D4_harmonic_wavenumbers_cm⁻¹": "35 37 44 48 54 67 85 92 102 119 142 156 157 170 180 185 191 199 202 203 207 244 246 271 309 312 320 363 373 397 599 615 622 623 624 626 651 655 656 689 696 701 766 767 768 878 879 879 899 900 900 928 928 929 962 963 963 1072 1072 1075 1108 1110 1114 1133 1134 1137 1198 1199 1201 1278 1279 1280 1357 1357 1359 1459 1460 1460 1527 1528 1537 1567 1573 1576 1583 1584 1584 3283 3284 3284 3296 3296 3296 3301 3301 3302 3583 3584 3584 3726 3727 3731 3809 3809 3810", "B3LYP-D4_atoms_Å": "Fe 0.000 0.000 0.000; C -0.016 -4.228 -0.262; C -0.221 -3.056 0.414; N 0.042 -2.002 -0.448; C 0.399 -2.531 -1.622; N 0.372 -3.867 -1.536; H -0.109 -5.266 0.043; H -0.529 -2.898 1.442; H 0.675 -1.976 -2.514; C -0.695 -0.667 4.125; C 0.131 -0.458 3.054; N -0.653 -0.278 1.925; C -1.929 -0.376 2.310; N -1.981 -0.610 3.628; H -0.488 -0.848 5.176; H 1.215 -0.430 3.015; H -2.798 -0.287 1.665; C 4.082 -0.481 1.030; C 2.878 -0.964 0.595; N 1.984 0.094 0.515; C 2.641 1.194 0.894; N 3.903 0.876 1.208; H 5.032 -0.971 1.225; H 2.593 -1.980 0.344; H 2.227 2.197 0.948; O -1.980 0.041 -0.740; O 0.567 0.527 -1.965; O -0.248 2.077 0.301; H 0.601 -4.507 -2.297; H -2.838 -0.724 4.169; H 4.613 1.536 1.526; H -2.347 0.898 -1.017; H -2.233 -0.606 -1.419; H 1.382 1.042 -2.097; H -0.107 0.912 -2.550; H -0.899 2.386 0.953; H -0.342 2.647 -0.481", "forms_compared_with_outer_waters": {"about": "Each is from its own search, and as DFT left it. Their free energies are by ωB97M-V and the learned potential's vibrations, and are unsure by about 10 kJ/mol. ", "forms": [{"form": "[Fe(C₃H₄N₂)₃(H₂O)₃]³⁺", "spin": "sextet", "shape": "octahedral", "donors": {"ring N of C₃H₄N₂": 3, "H₂O": 3}, "the_ligands'_movable_protons_are_on": {"ring N": 3}, "free_energy_kJ_per_mol": 0}, {"form": "[Fe(C₃H₄N₂)₃(H₂O)₃]³⁺", "spin": "doublet", "shape": "octahedral", "donors": {"ring N of C₃H₄N₂": 3, "H₂O": 3}, "the_ligands'_movable_protons_are_on": {"ring N": 3}, "free_energy_kJ_per_mol": 22}]}, "its_clusters_with_outer_waters": [{"hydrogen_bonds_given_to_the_outer_waters": 7, "hydrogen_bonds_taken_from_them": 0, "ωB97M-V_charge_on_them_e": 0.63, "B3LYP-D4_bonds_to_the_centre_Å": {"ring N of C₃H₄N₂": [2.084, 2.087, 2.097], "H₂O": [2.043, 2.061, 2.074]}, "ωB97M-V_chemical_potential_less_that_with_no_outer_waters_kJ_per_mol": -52.0}], "the_first_cluster's_B3LYP-D4_atoms_Å": "Fe 0.000 0.000 0.000; C 1.003 -4.114 0.550; C 0.682 -2.869 1.021; N 0.491 -2.024 -0.059; C 0.692 -2.744 -1.161; N 1.002 -4.008 -0.825; H 1.226 -5.048 1.058; H 0.578 -2.524 2.045; H 0.625 -2.380 -2.181; C -0.381 0.208 4.255; C 0.368 0.200 3.107; N -0.476 -0.015 2.032; C -1.710 -0.133 2.529; N -1.685 -0.004 3.863; H -0.103 0.338 5.297; H 1.439 0.326 2.983; H -2.612 -0.306 1.950; C 4.241 0.471 0.414; C 3.125 -0.273 0.132; N 2.004 0.509 0.349; C 2.435 1.703 0.753; N 3.776 1.709 0.806; H 5.300 0.236 0.374; H 3.054 -1.301 -0.208; H 1.812 2.555 1.009; O -1.948 -0.507 -0.441; O 0.346 0.219 -2.033; O -0.528 1.973 -0.008; H 1.200 -4.759 -1.485; H -2.511 -0.056 4.489; H 4.349 2.503 1.088; H -2.541 0.290 -0.565; H -2.081 -1.046 -1.275; H 1.115 0.815 -2.265; H -0.445 0.576 -2.523; H -0.688 2.438 0.858; H -0.098 2.623 -0.625; O -3.483 1.570 -1.026; H -3.523 2.317 -0.383; H -4.411 1.269 -1.194; O -2.418 -1.633 -2.799; H -3.389 -1.786 -2.806; H -2.298 -0.756 -3.218; O 0.704 3.871 -1.444; H 0.683 4.499 -0.683; H 0.166 4.284 -2.137; O -3.444 3.653 0.813; H -3.094 4.453 0.339; H -4.302 3.918 1.179; O -1.116 3.341 2.190; H -1.098 2.885 3.045; H -2.064 3.443 1.929; O -3.878 -0.134 5.632; H -4.571 0.525 5.471; H -4.345 -0.985 5.632; O -2.255 5.778 -0.400; H -1.347 5.725 -0.022; H -2.138 5.645 -1.353; O 0.221 5.328 0.812; H -0.122 4.688 1.476; H 0.729 5.992 1.302; O 2.290 1.942 -2.639; H 1.915 2.714 -2.159; H 3.133 1.747 -2.202; O -1.895 1.109 -3.214; H -2.480 1.449 -2.494; H -1.882 1.785 -3.907; O -5.937 0.505 -1.551; H -5.731 -0.360 -1.974; H -6.470 0.984 -2.204; O -5.196 -1.957 -2.657; H -5.444 -2.691 -2.072; H -5.629 -2.160 -3.503"}], "run_times": ["a search by a learned potential (OrbMol-v2, with a cheap continuum), with single points by B3LYP-D4 in C-PCM water in PySCF (34 atoms): 690 s on 16 vCPUs (AMD EPYC).", "relaxation of the likeliest forms by B3LYP-D4 in C-PCM water, in PySCF, 5 runs (31 to 37 atoms): 1,634 to 8,624 s each on 16 vCPUs (AMD EPYC, Intel Xeon).", "a search by a learned potential (OrbMol-v2, with a cheap continuum), with single points and forces by B3LYP-D4 in C-PCM water in PySCF, 4 runs (34 to 37 atoms): 1,340 to 1,986 s each on 16 vCPUs (AMD EPYC, Intel Xeon).", "a search by a learned potential (OrbMol-v2, with a cheap continuum and a closed-shell stand-in for the centre), with single points and forces by B3LYP-D4 in C-PCM water in PySCF, 2 runs (31 to 37 atoms): 786 to 1,248 s each on 16 vCPUs (AMD EPYC).", "a search by a learned potential (OrbMol-v2, with a cheap continuum), with single points by B3LYP-D4 in C-PCM water in PySCF, 2 runs (3 to 9 atoms): 18 to 55 s each on 8 vCPUs (AMD EPYC).", "relaxation of the likeliest forms by B3LYP-D4 in C-PCM water, in PySCF, 2 runs (3 to 9 atoms): 17 to 33 s each on 4 vCPUs (AMD EPYC).", "vibrations by B3LYP-D4 in C-PCM water, in PySCF, 2 runs (3 to 9 atoms): 5 to 77 s each on 4 vCPUs (AMD EPYC).", "def2-TZVPD single points in PySCF, in four functionals in SMD water, and in ωB97M-V also in C-PCM and a vacuum, 2 runs (3 to 9 atoms): 11 to 69 s each on 4 vCPUs (AMD EPYC).", "def2-TZVPD single points in PySCF, in four functionals in SMD water, and in ωB97M-V also in C-PCM and a vacuum, 4 runs (31 to 34 atoms): 1,426 to 1,822 s each on 8 vCPUs (AMD EPYC).", "vibrations by B3LYP-D4 in C-PCM water, in PySCF, 7 runs (31 to 37 atoms): 1,029 to 1,721 s each on 32 vCPUs (AMD EPYC, Intel Xeon).", "a search of outer waters by a learned potential (OrbMol-v2, with a cheap continuum), 6 runs (45 to 73 atoms): 758 to 2,363 s each on 32 vCPUs (AMD EPYC, Intel Xeon).", "relaxation with outer waters by B3LYP-D4 in C-PCM water, in PySCF, 3 runs (67 to 73 atoms): 2,282 to 4,133 s each on 32 vCPUs (AMD EPYC).", "def2-TZVPD single points in PySCF, in three functionals in SMD water (67 atoms): 2,108 s on 32 vCPUs (Intel Xeon).", "vibrations with outer waters by B3LYP-D4 in C-PCM water, in PySCF, 18 runs (45 to 73 atoms): 1,220 to 4,285 s each on 32 vCPUs (AMD EPYC, Intel Xeon).", "relaxation with outer waters by B3LYP-D4 in C-PCM water, in PySCF, 3 runs (45 atoms): 362 to 389 s each on 16 vCPUs (AMD EPYC, Intel Xeon).", "def2-TZVPD single points in PySCF, in three functionals in SMD water, 3 runs (45 atoms): 519 to 800 s each on 16 vCPUs (AMD EPYC, Intel Xeon).", "def2-TZVPD single points in PySCF, in four functionals in SMD water, and in ωB97M-V also in C-PCM and a vacuum, 7 runs (37 atoms): 1,456 to 2,009 s each on 16 vCPUs (AMD EPYC, Intel Xeon).", "def2-TZVPD single points in PySCF, in three functionals in SMD water, 2 runs (73 atoms): 2,200 to 2,271 s each on 60 vCPUs (AMD EPYC)."]}